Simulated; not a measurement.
{"formula": "Sc6Rh5Sn", "space_group": "Immm", "property": "Mössbauer parameters", "of": {"nucleus": "119Sn"}, "method": {"name": "r²SCAN", "program": "dft", "known_error": "In our tests its isomer shifts missed 27 measured ones by 0.12 mm/s on average, and its splittings were typically a quarter off, and too large for tin(II)."}, "notes": ["The parameters are for atoms at rest. Velocities are for the γ ray of 23.87 keV. The splitting has the sign of eQVzz, for the excited level's tabulated quadrupole moment Q of −132 mb (Stone, IAEA, INDC(NDS)-0833, 2021).", "The isomer shift is against CaSnO₃ or SnO₂, from the density at the nucleus by a straight line that is fitted to the measured shifts of 27 sites. How well it ranks similar crystals hasn't been tested.", "Spin–orbit coupling is left out, which can move the gradients at and beside Sn. In our tests it moved some heavy elements' by next to nothing, and Bi's in Bi₂Se₃ by over half."], "values": {"sites": {"Sn": {"isomer_shift_mm_per_s": 1.91, "quadrupole_splitting_mm_per_s": -0.09, "Vzz_1e21_V_per_m2": 1.03, "asymmetry": 0.57, "Vzz_axis": "along c"}}}, "structure": {"cell": {"a": 4.613, "b": 6.564, "c": 13.889}, "sites": [["Sc", "4g", 0, 0.2319, 0], ["Sc", "8l", 0, 0.258, 0.3271], ["Rh", "2b", 0, 0.5, 0.5], ["Rh", "4i", 0, 0, 0.1679], ["Rh", "4j", 0.5, 0, 0.3354], ["Sn", "2c", 0.5, 0.5, 0]], "relaxed_in": "r²SCAN", "starting_structure": "a calculated one from the Alexandria database"}, "ground_state": {"method": "r²SCAN", "program": "dft", "energy_above_hull_meV_per_atom": 81, "magnetic_order": "none"}, "notes_on_the_results": {"notes": ["At Sn, a coarser mesh of k-points changes the quadrupole splitting by 0.02 mm/s.", "By Löwdin's projections, Sn's valence shell holds 1.41 s and 3.33 p electrons, of which the p orbital along the axis of Vzz holds 1.11 electrons, and the two across it 1.11 each on average. These counts move charge from anions to cations, so they compare only between sites with like neighbours, and to about 0.03 electron. In our tests an imbalance of under 0.2 electron followed the gradient poorly. In a few test crystals an s electron was worth about +3.6 mm/s of shift, and a p electron −0.4."]}, "run_times": {"this_property": ["r²SCAN single point with electric field gradients, 2 runs (12 atoms): 11 s (432 k-points) and 20 s (960 k-points) on 16 vCPUs (Intel Xeon).", "r²SCAN single point (12 atoms, 432 k-points): 10 s on 16 vCPUs (AMD EPYC).", "Together these used 11 vCPU-minutes."]}}